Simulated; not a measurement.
{"property": "capture of carriers at a defect's level", "host": "β-Ga₂O₃", "formula": "Ga2O3", "space_group": "C2/m", "defect": "In on a site of Ga next to a vacancy of O", "symbol": "In_Ga–v_O", "level": "(+1/0)", "lies_on": "site 1 of Ga's 2 kinds (4 O at a mean 1.84 Å in the crystal) and site 3 of O's 3 kinds (3 Ga at a mean 1.87 Å in the crystal)", "method": "Every value is calculated by DFT, and not measured, in our plane-wave PAW DFT code. Each is under its method's name: the screened hybrid HSE06; DD-r²SCAN, which is r²SCAN with a share of 1/ε∞ = 0.265 of unscreened exact exchange; the middle-range hybrid HISS; or plain r²SCAN, whose gap is too narrow. The cell has 170 sites, on r²SCAN's lattice, with one mean-value k-point and smooth cutoffs centred on 510 eV (HSE06 and HISS) and 540 eV (DD-r²SCAN and r²SCAN). Each charge's start came from a search of many sites, shapes and spins in r²SCAN and HSE06, on an earlier build. HSE06 relaxed those starts. To find two states that a downhill path joins, one charge's structure is then given the other charge and relaxed. Each method relaxed both states at those spins, and followed each along the line through the minima, with closed shells kept unpolarised. Lower electronic states were searched for at both minima's structures, and not at the other points. The points take a looser SCF tolerance than the default, which moved a test's energy by under 0.2 meV. Where the carrier leaves its orbital on the defect, the difference of the two curves is extended as a straight line. Levels have Kumagai and Oba's correction (Phys. Rev. B 89, 195205), and count from that method's own band edges. The ions beyond the cell are added, as a second vibration that a point charge displaces, to the relaxation energies, Huang–Rhys factors, light, barriers and cross-sections. Cross-sections follow Alkauskas, Yan and Van de Walle (Phys. Rev. B 90, 075202), on each method's anharmonic curves. All take HSE06's electron–phonon coupling with the bands within 26 meV of the edge, uncorrected for the cell's charge, and a point charge's Sommerfeld factor at HSE06's harmonic mean mass. That analysis is by our own code. There is no spin–orbit coupling, dispersion term, vibrational entropy or narrowing of the gap by vibrations.", "lab_check": {"result": "This kind missed most of the marks that were set before it was compared with measurements. Only its levels passed. The figures are HSE06's, mostly for Si, Ge and GaN, and no gate oxide or silicon nitride was checked.", "levels": "Passed in HSE06 and DD-r²SCAN, and missed in the other two. 55 of 57 were found, and missed by 0.13 eV on average (10% of the gap), and by up to 0.67. DD-r²SCAN's missed by 0.13, HISS's by 0.18 and r²SCAN's by 0.28. Differences within a host missed by 0.14 eV, which is 90% of their mean size, though those over 0.2 eV had the right sign in 93% of pairs. The only three in oxides (Ga₂O₃ and ZnO) were all about 0.4 eV too shallow (34 to 71% of their depth). HSE06's gaps of GaN and AlN are 8% too narrow, and the other hybrids' 5 to 16% too wide. Oxides' gaps may be further off.", "relaxation_energies": "Missed. 20 were too large by 0.17 eV on average (53% of the measured mean), as an offset and not a factor, and the other hybrids' were larger still. In GaN about 0.07 eV of that comes from how the measured ones are defined. Changes within a host were good to 28%, and those over 0.1 eV had the right sign in 96% of pairs. Ten phonon energies were 37% too low, largely as they leave out the ions beyond the cell.", "light": "Missed. All 16 energies were too low, by 0.45 eV on average (17%; DD-r²SCAN's missed by 12% and HISS's by 11%) and by up to 1.3 in ZnO, though changes over 0.2 eV within a host all had the right sign. Ten widths in GaN were within 11% on average, but their order was unreliable.", "cross_sections": "Missed badly. 30 of 44 got a value. The 16 that release under three times their relaxation energy were off by a median factor of 10, and by up to 10⁵. The other 14 were off by a median factor of about 6,000, and by up to 10¹⁰ or more, nearly all too low, as were all 7 at attractive centres.", "barriers": "Missed. The cross-sections' own had a value for only 11, which missed by 0.02 eV on average, or as much as their size. Of the 16 classical barriers on the curves, 8 were under 0.1 eV, and the rest were 0.12 to 2.3 eV. So a high barrier or a small cross-section here doesn't show that the real capture is slow."}, "known_error": "A random sample, of 69 levels of 25 defects, was repeated in HSE06 in a cell about twice as large, at one k-point. In gaps over 2 eV the levels moved by 0.3% of the gap on average, the relaxation energies by 1.5% of their mean and the barriers by 5% of theirs. In narrower gaps those were 1.3%, 7% and 27%, the last mostly in a few cases. Cross-sections typically moved under twofold, but at worst by over 10⁵ (in Ge). By the later, fuller set of those repeats, about one in nine distances between the minima, and one in seven Huang–Rhys factors, moved by 10% or more. Searching 26 crossings in all coordinates changed their barriers by about 20% of their mean, and lowered 5 by over 0.1 eV. In a small cell, VASP's HSE06 repeated 172 sums of the two relaxation energies to 0.3% of their mean in the wider gaps, and to 0.5% in the narrower. In one more it ended in another electronic state, and was 55% higher. A barrier that rests on an extended curve is rough. Searching 61 defects again, with three times the random moves, found a lower state at 7 of their 183 stable charges (4%).", "definitions": "Q is the mass-weighted distance along the straight line from the higher charge's minimum (x = 0) to the lower's (x = 1). A charge's relaxation energy is its energy at the other's structure above its own minimum. Its phonon energy is from the cell's curvature along Q about that minimum, and its Huang–Rhys factor counts the phonons in its relaxation. A barrier on the curves is the least classical energy at which the two states meet, with the carrier at its band's edge. Tunnelling or a crossing off the line can make a real activation energy far lower, and a repulsive centre's field adds to it. Marcus's is (released − λ)²/4λ, for the mean relaxation energy λ, where the two are within twofold. A capture is inverted if it releases more than the final charge's relaxation energy. Light's energies are vertical ones, between the level and that band's edge. They're given where they lie in the gap and both charges keep the carrier on the defect, and don't show that it glows. A width is at half height, for a Gaussian. It takes one vibration along the line for all those in the cell, and so is narrower than they would give wherever soft and stiff ones both take part. A cross-section is for direct capture by many phonons alone, into one final structure, and is the coefficient over √(3kT/m), with the density-of-states mass. It leaves out capture through excited or hydrogen-like states, other vibrations, Auger capture and light, so a real one can be far larger. The carrier is taken to be in its band, though many oxides trap holes by themselves. A host's atom between the sites, with an empty site beside it, has sometimes just swung aside by about 1 Å, with its bonds whole. A small v is a vacancy.", "notes_with_values_in_HSE06_unless_they_name_another_method": ["In this host HSE06 traps a hole with no defect, about 0.24 eV from its band's edge. So a defect binds one only by as much as its level is deeper than that.", "Some of these results are doubtful; see the notes after them."], "band_gap_eV": {"HSE06": 4.21, "DD-r²SCAN": 5.54, "HISS": 5.39, "r²SCAN": 3.02}, "level_above_valence_band_eV": {"HSE06": 1.84, "DD-r²SCAN": 2.61, "HISS": 2.51, "r²SCAN": 1.03}, "distance_between_the_minima_u½Å": {"HSE06": 3.2, "DD-r²SCAN": 3.29, "HISS": 3.34, "r²SCAN": 2.98}, "longest_move_of_an_atom_Å": {"HSE06": 0.26, "DD-r²SCAN": 0.27, "HISS": 0.27, "r²SCAN": 0.24}, "part_of_each_relaxation_energy_from_ions_beyond_the_cell_eV": 0.3, "states": [{"charge": 1, "net_spin_μB": 1, "structure_in_HSE06": "One In lies on a 4-fold site of Ga, with 3 O at 2.02 to 2.05 Å. A 3-fold site of O is empty, 1.58 Å from the In.", "relaxation_energy_eV": {"HSE06": 1.05, "DD-r²SCAN": 1.14, "HISS": 1.2, "r²SCAN": 0.9}, "phonon_energy_meV": {"HSE06": 24, "DD-r²SCAN": 24, "HISS": 25, "r²SCAN": 23}, "Huang_Rhys_factor": {"HSE06": 35.0, "DD-r²SCAN": 39.0, "HISS": 40.0, "r²SCAN": 30.0}}, {"charge": 0, "net_spin_μB": 0, "structure_in_HSE06": "One In lies 0.41 Å from a 4-fold site of Ga, with 3 O at 2.06 to 2.12 Å and 1 Ga at 2.58 Å. A 3-fold site of O is empty, 1.43 Å from the In.", "relaxation_energy_eV": {"HSE06": 1.19, "DD-r²SCAN": 1.28, "HISS": 1.35, "r²SCAN": 1.06}, "phonon_energy_meV": {"HSE06": 29, "DD-r²SCAN": 30, "HISS": 31, "r²SCAN": 29}, "Huang_Rhys_factor": {"HSE06": 34.0, "DD-r²SCAN": 37.0, "HISS": 38.0, "r²SCAN": 30.0}}], "electron_capture": {"reaction": "In_Ga–v_O(+1) + e⁻ → In_Ga–v_O(0)", "centre": "attractive", "energy_released_eV": {"HSE06": 2.37, "DD-r²SCAN": 2.93, "HISS": 2.88, "r²SCAN": 1.99}, "Marcus's_barrier_eV": {"HSE06": 0.35, "DD-r²SCAN": 0.61, "HISS": 0.51, "r²SCAN": 0.26}, "emitted_light_eV": {"HSE06": 1.18, "DD-r²SCAN": 1.65, "HISS": 1.53, "r²SCAN": 0.94}, "its_width_at_0_K_eV": {"HSE06": 0.51, "DD-r²SCAN": 0.52, "HISS": 0.54, "r²SCAN": 0.49}, "absorbed_light_that_frees_the_carrier_eV": {"HSE06": 3.41, "DD-r²SCAN": 4.08, "HISS": 4.08, "r²SCAN": 2.89}, "doubts_on_the_cross_section": "An attractive centre often captures much faster through its hydrogen-like states.", "direct_multiphonon_cross_section_at_300_K_cm²": {"HSE06": 5.2e-16, "DD-r²SCAN": 1.5e-18, "HISS": 1.3e-17, "r²SCAN": 4.5e-15}, "its_range_among_the_hybrids_in_decades": 2.5, "in_HSE06": {"coupling_eV_per_u½Å": 0.091, "coupling_taken_at": "In_Ga–v_O(0)", "Sommerfeld_factor_at_300_K": 7.7, "coefficient_at_300_K_cm³_per_s": 1.2e-08, "cross_section_cm²": {"150 K": 1.2e-16, "450 K": 1.8e-15}, "its_activation_energy_near_300_K_eV": 0.08}}, "hole_capture": {"reaction": "In_Ga–v_O(0) + h⁺ → In_Ga–v_O(+1)", "centre": "neutral", "energy_released_eV": {"HSE06": 1.84, "DD-r²SCAN": 2.61, "HISS": 2.51, "r²SCAN": 1.03}, "barrier_rests_on_an_extended_curve_in": "r²SCAN", "barrier_on_the_curves_eV": {"r²SCAN": 0.01}, "Marcus's_barrier_eV": {"HSE06": 0.12, "DD-r²SCAN": 0.4, "HISS": 0.3, "r²SCAN": 0.0}, "emitted_light_eV": {"HSE06": 0.79, "DD-r²SCAN": 1.46, "HISS": 1.31, "r²SCAN": 0.13}, "its_width_at_0_K_eV": {"HSE06": 0.48, "DD-r²SCAN": 0.49, "HISS": 0.5}, "absorbed_light_that_frees_the_carrier_eV": {"HSE06": 3.03, "DD-r²SCAN": 3.89, "HISS": 3.86, "r²SCAN": 2.09}, "direct_multiphonon_cross_section_at_300_K_cm²": {"HSE06": 2.4e-17, "DD-r²SCAN": 4.3e-21, "HISS": 7.3e-20, "r²SCAN": 1.8e-15}, "its_range_among_the_hybrids_in_decades": 3.7, "in_HSE06": {"coupling_eV_per_u½Å": 0.0068, "coupling_taken_at": "In_Ga–v_O(+1)", "Sommerfeld_factor_at_300_K": 1.0, "coefficient_at_300_K_cm³_per_s": 1.5e-10, "cross_section_cm²": {"150 K": 1.4e-17, "450 K": 4.6e-17}, "its_activation_energy_near_300_K_eV": 0.03}}, "agreement_between_methods": {"the_level_lies": {"in the gap's lower half": "HSE06, DD-r²SCAN, HISS and r²SCAN"}, "the_lower_barrier_on_the_curves_is": {"the hole's": "HSE06 and r²SCAN", "the electron's": "DD-r²SCAN", "neither, within 0.05 eV or both too high": "HISS"}, "the_electron's_capture_is": {"inverted": "HSE06, DD-r²SCAN, HISS and r²SCAN"}, "the_hole's_capture_is": {"inverted": "HSE06, DD-r²SCAN, HISS and r²SCAN"}, "range_of_λ_among_the_hybrids_as_percent_of_its_mean": 13}, "atoms_in_HSE06": {"orbital_that_takes_the_carrier": "By Löwdin's projections at x = 0.5 and one k-point, which can make like atoms differ, it has 29% on In1 (mostly p), 21% on Ga1 (mostly p), 6% on O1 (mostly p), 6% on O5 (mostly p) and 5% on O6 (mostly p), and 3% on the half of the atoms that is furthest from the defect.", "bonds_and_near_distances_that_change_most_Å_from_+1_to_0": ["Ga1–In1 2.886 → 2.576", "Ga1–Ga2 3.701 → 3.397", "Ga2–In1 3.359 → 3.154", "Ga1–O6 1.828 → 1.910", "O3–In1 2.054 → 2.121", "Ga1–O5 1.800 → 1.865", "O1–In1 2.016 → 2.071", "O6–Ga3 2.093 → 2.045"], "shortest_distances_between_a_vacancy's_neighbours_Å": ["Ga–In 2.89 → 2.58 (3.04 in the perfect crystal)", "Ga–In 3.36 → 3.15 (3.33 in the perfect crystal)", "Ga–Ga 3.70 → 3.40 (3.33 in the perfect crystal)"], "columns": "atom | place at x = 0, in Å from the defect's middle | move to x = 1, in Å | moments at x = 0 and 1, in μB | Bader charges likewise", "nearest_atoms": ["In1 | -0.44 0.64 -0.13 | 0.10 -0.11 0.02 | 0.32 0.00 | 1.53 1.29", "Ga1 | -0.68 -2.23 -0.21 | 0.17 0.19 0.05 | 0.20 0.00 | 1.69 1.46", "O1 | -1.03 0.85 -2.04 | 0.00 0.02 0.02 | 0.06 0.00 | -1.30 -1.33", "O2 | 0.47 2.43 0.17 | 0.01 -0.03 -0.01 | 0.01 0.00 | -1.31 -1.32", "O3 | -1.96 0.86 1.24 | 0.01 0.01 -0.01 | 0.05 0.00 | -1.31 -1.34", "Ga2 | 2.59 -0.66 0.51 | -0.07 0.00 -0.01 | 0.04 0.00 | 1.97 1.94", "O4 | -0.12 -0.63 2.70 | -0.02 -0.01 0.09 | 0.03 0.00 | -1.35 -1.35", "O5 | -1.01 -2.15 -1.98 | 0.00 -0.01 0.02 | 0.06 0.00 | -1.31 -1.34", "O6 | -1.90 -2.15 1.15 | 0.00 -0.03 0.00 | 0.05 0.00 | -1.32 -1.35", "Ga3 | -2.05 -3.69 2.57 | 0.00 0.01 -0.03 | 0.00 0.00 | 2.05 2.05"]}, "curves_in_HSE06": {"columns": "x | Q in u½Å | the cell's energy in eV above its own minimum, of In_Ga–v_O(+1) | of In_Ga–v_O(0). Brackets mark a point that the curve leaves out, as one charge's electrons are changing their state there or before it, and a dash one that wasn't obtained.", "points": ["-2.21 | -7.07 | 2.507 | (5.116)", "-1.54 | -4.94 | 1.365 | (3.957)", "-0.97 | -3.10 | 0.577 | 2.804", "-0.44 | -1.42 | 0.129 | 1.711", "0.00 | 0.00 | 0.000 | 0.893", "0.25 | 0.80 | 0.044 | 0.525", "0.50 | 1.60 | 0.180 | 0.243", "0.75 | 2.40 | 0.413 | 0.063", "1.00 | 3.20 | 0.750 | 0.000", "1.38 | 4.40 | 1.463 | 0.157", "1.73 | 5.52 | (2.351) | 0.621", "2.07 | 6.62 | (3.312) | 1.424", "2.41 | 7.71 | – | 2.630"]}, "host_crystal": {"primitive_cell_Å": ["0.0000 3.0398 0.0000", "-1.3888 0.0000 5.6410", "6.1283 -1.5199 0.0022"], "supercell_matrix": [[-2, -2, -1], [-4, 1, 0], [1, -1, -2]], "nearest_image_Å": 12.6, "means_over_directions_in_r²SCAN": {"optical_permittivity": 3.78, "static_permittivity": 11.0, "mean_longitudinal_optical_phonon_meV": 80}, "masses_of_one_band_and_valley_in_HSE06": {"electron": {"density_of_states": 0.27, "harmonic_mean": 0.27}, "hole": {"density_of_states": 3.7, "harmonic_mean": 3.6}}}, "notes_on_the_results": {"notes_with_values_in_HSE06_unless_they_name_another_method": ["This In_Ga–v_O(+1) lies 0.27 eV above the lowest that was found at that charge, which lies on site 1 of Ga's 2 kinds (4 O at a mean 1.84 Å in the crystal) and site 1 of O's 3 kinds (3 Ga at a mean 1.91 Å in the crystal). The level between the two charges' lowest states, which needs a change of site, is at 2.11 eV from the valence band's edge.", "In_Ga–v_O(+1) is never the lowest charge (a negative U), by at least 0.50 eV: +2 and 0 are equal at 2.61 eV from the valence band's edge, though their lowest states and its own aren't all on one kind of site."]}, "run_times": ["HSE06 relaxation and search for lower electronic states in our DFT code, 4 runs (169 atoms): 22 to 26 s each on one H100.", "HSE06 in our DFT code: both charges' relaxations, the points of both curves, and the searches for lower electronic states (169 atoms): 176 s on one H100.", "HSE06 relaxation of the perfect supercell, and band edges in the primitive cell, in our DFT code (170 atoms): 19 s on one H200.", "HSE06 electron–phonon couplings with the band edges in our DFT code (169 atoms): 165 s on one H100.", "DD-r²SCAN in our DFT code: both charges' relaxations, the points of both curves, and the searches for lower electronic states (169 atoms): 262 s on one H100.", "DD-r²SCAN relaxation of the perfect supercell, and band edges in the primitive cell, in our DFT code (170 atoms): 17 s on one H200.", "HISS in our DFT code: both charges' relaxations, the points of both curves, and the searches for lower electronic states (169 atoms): 285 s on one H100.", "HISS relaxation of the perfect supercell, and band edges in the primitive cell, in our DFT code (170 atoms): 51 s on one H200.", "r²SCAN in our DFT code: both charges' relaxations, the points of both curves, and the searches for lower electronic states (169 atoms): 963 s on 32 vCPUs (AMD EPYC 9755).", "r²SCAN relaxation of the perfect supercell, and band edges in the primitive cell, in our DFT code (170 atoms): 20 s on 32 vCPUs (AMD EPYC)."]}